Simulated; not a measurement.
{"formula": "C20H28N2O4", "space_group": "P-1", "property": "band gap", "method": {"name": "HSE06, without phonons or spin–orbit coupling, but for the values that name the coupling", "program": "dft", "known_error": ""}, "notes": ["Coordinates of k are in the reciprocal axes of the conventional cell."], "structure": {"cell": {"a": 4.871, "b": 5.645, "c": 16.38, "alpha": 94.31, "beta": 88.6, "gamma": 96.63}, "sites": [["C", "2i", 0.0105, 0.2015, 0.2121], ["C", "2i", 0.0582, 0.409, 0.1761], ["C", "2i", 0.0854, 0.5864, 0.578], ["C", "2i", 0.0935, 0.2936, 0.4644], ["C", "2i", 0.0904, 0.2974, 0.9112], ["C", "2i", 0.1403, 0.5021, 0.8739], ["C", "2i", 0.1813, 0.378, 0.5428], ["C", "2i", 0.2093, 0.1085, 0.2648], ["C", "2i", 0.2884, 0.1991, 0.9633], ["C", "2i", 0.3845, 0.2466, 0.5838], ["H", "2i", 0.1102, 0.8072, 0.0974], ["H", "2i", 0.1518, 0.6591, 0.6383], ["H", "2i", 0.1876, 0.9059, 0.7955], ["H", "2i", 0.1667, 0.1328, 0.4352], ["H", "2i", 0.318, 0.0154, 0.9416], ["H", "2i", 0.2557, 0.5181, 0.185], ["H", "2i", 0.2096, 0.234, 0.7002], ["H", "2i", 0.3407, 0.6088, 0.8805], ["H", "2i", 0.2093, 0.191, 0.0264], ["H", "2i", 0.4537, 0.4772, 0.691], ["H", "2i", 0.3325, 0.0538, 0.5721], ["H", "2i", 0.4073, 0.7078, 0.441], ["H", "2i", 0.4404, 0.7942, 0.3069], ["H", "2i", 0.4893, 0.3071, 0.9646], ["O", "2i", 0.1371, 0.9011, 0.29], ["O", "2i", 0.4361, 0.2283, 0.2828], ["N", "2i", 0.3984, 0.2964, 0.6737]], "relaxed_in": "r²SCAN+rVV10", "starting_structure": "a measured one from the Crystallography Open Database"}, "values": {"band_gap_eV": 3.55, "gap_type": "indirect", "valence_top_at": "zone-boundary point k = (0.5, −0.5, 0.5)", "conduction_bottom_at": "zone-boundary point k = (0, 0.5, −0.5)", "least_direct_gap_eV": 3.7, "least_direct_gap_at": "zone-boundary point k = (0.5, −0.5, 0.5)", "band_gap_with_spin_orbit_eV": 3.55}, "ground_state": {"method": "r²SCAN+rVV10", "program": "dft", "energy_above_hull_meV_per_atom": 140, "band_gap_eV": 2.79, "magnetic_order": "none"}, "notes_on_the_results": {"notes": ["Spin–orbit coupling doesn't change the gap in r²SCAN on this structure, and so is taken not to change HSE06's.", "The remaining notes are on the crystal's structure and ground state.", "Its volume ends 7% smaller than in the measured structure from which it began. The calculation leaves out thermal and zero-point expansion."]}, "run_times": {"this_property": ["HSE06 single point with band energies (54 atoms, 24 k-points, bands at 4 k-points): 26 s on 32 vCPUs (AMD EPYC).", "r²SCAN single point, 2 runs (54 atoms): 7 s (24 k-points) and 13 s (96 k-points) on 16 vCPUs.", "r²SCAN single point with band energies, 2 runs (54 atoms, 24 k-points): 13 s (bands at 68 k-points) and 16 s (bands at 14 k-points) on 16 vCPUs.", "r²SCAN+SOC single point with band energies (54 atoms, 24 k-points, with a search for the band edges over many further k-points): 28 s on 16 vCPUs (AMD EPYC).", "Together these used 34 vCPU-minutes.", "Of these, the runs added for a study of the band edges with spin–orbit coupling (methods run: r²SCAN, r²SCAN+SOC) used 21 vCPU-minutes.", "A calculation may also rest on runs that weren't added for it."]}}